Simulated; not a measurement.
{"formula": "Ba2TiS4", "space_group": "P2_1/m", "property": "spin–orbit splittings at the band edges", "method": {"name": "r²SCAN with spin–orbit coupling", "program": "dft", "known_error": "In our tests on 11 semiconductors with no atom heavier than tellurium, r²SCAN's split-off energies were typically 5% under the measured ones (in Carrier and Wei, arXiv:cond-mat/0403409), while its gaps are usually too narrow, and its spin splittings have had only one test against measurement (Sakano et al., arXiv:1205.3005)."}, "notes": ["The bands, and so the gap, were made self-consistent with spin–orbit coupling, with no atom moved.", "The crystal has an inversion, which with time reversal keeps every level twofold, so no band's spins are split.", "Coordinates of k are in the reciprocal axes of the conventional cell.", "The remaining notes are on the crystal's structure and ground state.", "The gap in r²SCAN+rVV10 is typically 20 to 30% too narrow, by our tests."], "structure": {"cell": {"a": 6.809, "b": 6.763, "c": 8.972, "beta": 109.54}, "sites": [["Ba", "2e", 0.2054, 0.25, 0.0388], ["Ba", "2e", 0.299, 0.25, 0.5794], ["Ti", "2e", 0.791, 0.25, 0.2116], ["S", "2e", 0.5777, 0.25, 0.3582], ["S", "2e", 0.63, 0.25, 0.9462], ["S", "4f", -0.0097, 0.0059, 0.7241]], "relaxed_in": "r²SCAN+rVV10", "starting_structure": "a calculated one from the Alexandria database"}, "values": {"r²SCAN_gap_without_the_coupling_eV": 2.65, "r²SCAN_gap_with_the_coupling_eV": 2.65, "valence_top_at": "near k = (0.56, 0, −0.25)", "conduction_bottom_at": "near k = (0.17, 0, 0)", "valence_spin_splitting_meV": 0, "valence_spin_splitting_coefficient_α_eV_Å": 0, "conduction_spin_splitting_meV": 0, "conduction_spin_splitting_coefficient_α_eV_Å": 0}, "ground_state": {"method": "r²SCAN+rVV10", "program": "dft", "energy_above_hull_meV_per_atom": 0, "magnetic_order": "none"}, "notes_on_the_results": {"notes": ["Without the coupling, neither edge is a threefold level that lies clear of the other bands, so no split-off energy is given."]}, "run_times": {"this_property": ["r²SCAN single point, 2 runs (14 atoms): 12 s (24 k-points) and 25 s (96 k-points) on 4 vCPUs (AMD EPYC).", "r²SCAN single point with band energies, 3 runs (14 atoms, 24 k-points): from 9 s (bands at 50 k-points) to 17 s (bands at 86 k-points) on 16 vCPUs (AMD EPYC), summing to 36 s.", "r²SCAN single point with band energies (14 atoms, 24 k-points, bands at 10 k-points): 15 s on 4 vCPUs (AMD EPYC).", "r²SCAN+SOC single point with band energies (14 atoms, 24 k-points, with a search for the band edges over many further k-points): 24 s on 16 vCPUs (AMD EPYC).", "Together these used 19 vCPU-minutes."]}}